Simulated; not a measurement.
{"formula": "BaCrN3", "space_group": "Cmcm", "property": "relaxed structure and formation energy", "method": {"name": "r²SCAN", "program": "dft", "known_error": "On magnetic metals in our tests, it missed measured formation enthalpies by 0.08 eV per atom and volumes by 2% on average. Its competing phases and elements may have used any of our builds. Put on one zero, their energies agreed within 0.13 meV per atom in nine of ten, but about one magnetic run in fifty ended in another state."}, "notes": ["A learned potential took the relaxation's first steps, and DFT finished it. No distortion of lower symmetry was looked for, except any that an order of spins or orbitals brings, so the crystal may be unstable against one.", "The hull is built from a list of measured and predicted phases of these elements, in the same method. Most of those were relaxed by a learned potential and then loosely by DFT, which in a few left the potential's cell as it was.", "In our tests the cohesive energies of 22 transition metals missed by 0.4 eV per atom on average, and a compound carries its elements' errors in proportion.", "The states at the Fermi level are averaged over about 0.1 eV.", "A label such as N1 counts that element's sites, in the structure's order.", "The formation energy is relative to bcc Ba, antiferromagnetic bcc Cr and N₂ molecules.", "r²SCAN can give a metal moments that are too large, or that the real one lacks, and can choose the wrong order."], "caution": "Some of these results are doubtful; see the notes after them.", "structure": {"cell": {"a": 4.208, "b": 12.636, "c": 5.726}, "sites": [["Ba", "4c", 0, 0.3657, 0.25], ["Cr", "4c", 0, 0.0842, 0.25], ["N", "4a", 0, 0, 0], ["N", "8g", 0.1533, 0.671, 0.25]], "relaxed_in": "r²SCAN", "before_relaxation": {"source": "a calculated one from the Open Quantum Materials Database", "space_group": "Cmcm", "cell": {"a": 4.234, "b": 12.475, "c": 5.702}, "sites": [["Ba", "4c", 0, 0.369, 0.25], ["Cr", "4c", 0, 0.0868, 0.25], ["N", "4a", 0, 0, 0], ["N", "8g", 0.1524, 0.6736, 0.25]]}}, "values": {"formation_energy_eV_per_atom": -0.751, "energy_above_hull_meV_per_atom": 61, "cohesive_energy_eV_per_atom": 4.73, "band_gap_eV": 0.0, "states_at_fermi_level_per_eV_per_atom": 0.1, "unenhanced_sommerfeld_coefficient_mJ_per_K2_per_mol_of_atoms": 0.23, "density_g_per_cm3": 5.05, "volume_Å3_per_atom": 15.22, "magnetic_order": "ferromagnetic", "kind_of_order_is_decided_in_this_method": false, "net_moment_μB_per_formula_unit": 1.01, "dimensions_of_bonding": 3, "is_polar": false, "nearest_neighbours_Å": {"N–N": 1.29, "Cr–N": 1.78, "Ba–N": 2.86}, "neighbours": {"Ba": "10 N (2 at 2.86, 4 at 2.97 and 4 at 3.06 Å) [2 more N at 3.69 Å]", "Cr": "4 N (2 at 1.78 and 2 at 1.82 Å) [CrN₄ tetrahedron]", "N1": "2 Cr at 1.78 Å (180° apart) and 4 Ba at 3.06 Å", "N2": "1 N at 1.29 Å, 1 Cr at 1.82 Å (N–N–Cr 143°) and 3 Ba (1 at 2.86 and 2 at 2.97 Å)"}, "shortest_distances_of_other_pairs_Å": {"Ba–Cr": 3.47, "Cr–Cr": 3.57}, "lowest_mixture_of_other_formulas": [{"formula": "Ba2Cr2N5", "space_group": "C2/c", "share_of_atoms": 0.9, "formation_energy_eV_per_atom": -0.901, "structure_is_from": "our own calculations"}, {"formula": "N2", "space_group": "Pa-3", "share_of_atoms": 0.1, "formation_energy_eV_per_atom": -0.016, "structure_is_from": "the Materials Project"}], "energy_above_that_mixture_meV_per_atom": 61}, "notes_on_the_results": {"notes": ["Through its 10 N, Ba shares edges with 10 Ba and 7 Cr, and corners with 4 Ba. Through its 4 N, Cr shares edges with 7 Ba, and corners with 2 Cr (Cr–N–Cr 180°).", "Another structure of this formula, one from Alexandria in space group P2_1/m, lies 11 meV per atom below the crystal. That structure has a formation energy of −0.762 eV per atom and 15.0 Å³ per atom, and is listed with 10 atoms in its primitive cell. On its own mesh of k-points, that structure's gap is zero in r²SCAN (a full calculation may find another magnetic order, and a gap that differs by about 1 eV).", "The magnetic order is undecided, since the lowest states are too close to rank with confidence.", "It has no gap, as the valence and conduction bands overlap, by at least 0.38 eV.", "Its bands, in r²SCAN, touch or overlap only slightly, and that functional can close a real gap."]}, "run_times": {"relaxation_and_ground_state": ["The learned potential PET-OMat, first guess at the structure, which DFT may not use (10 atoms): 8 s on 4 vCPUs (Intel Xeon).", "r²SCAN single point, 6 runs (10 atoms): from 16 s (72 k-points, spin-polarised) to 59 s (270 k-points, spin-polarised, light settings) on 4 vCPUs (Intel Xeon), summing to 3.7 min.", "r²SCAN single point, 17 runs (spin-polarised): from 8 s (10 atoms, 420 k-points, light settings) to 42 s (20 atoms, 210 k-points, light settings) on 16 vCPUs (Intel Xeon), summing to 5.6 min.", "r²SCAN relaxation, 2 runs (spin-polarised, 6 steps): 11 s (10 atoms, 270 k-points) and 36 s (20 atoms, 162 k-points) on 16 vCPUs (Intel Xeon).", "r²SCAN single point with band energies, 5 runs (10 atoms, 576 k-points, spin-polarised): from 14 s (bands at 23 k-points) to 69 s (bands at 810 k-points) on 16 vCPUs (Intel Xeon), summing to 2.6 min.", "Together these used 2.7 vCPU-hours."]}}